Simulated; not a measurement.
{"formula": "CuNiF4", "space_group": "P2_1/c", "property": "refractive index and optical absorption", "method": {"name": "r²SCAN+U by independent particles, moved to HSE06's gap, without excitons, local fields, phonons or spin–orbit coupling", "program": "dft", "known_error": "We have no test on magnets, and in our tests on 54 other crystals with direct gaps over 1.2 eV, it missed the refractive index measured below the gap by 3% on average."}, "notes": ["The onsets share the error of HSE06's gap. In our tests on 44 magnetic insulators of 3d metals, HSE06 missed the measured gap, mostly an edge of absorption, by 0.7 eV on average, and was usually too wide.", "Coordinates of k are in the reciprocal axes of the conventional cell.", "The remaining notes are on the crystal's structure and ground state.", "r²SCAN+U can choose the wrong magnetic order, or give one to a crystal that really has none."], "caution": "Some of these results are doubtful; see the notes after them.", "values": {"refractive_index_at_long_wavelengths": 1.55, "electronic_permittivity": 2.41, "refractive_index_at_589_nm": 1.57, "refractive_index_at_589_nm_by_polarisation": {"at 10° from c": 1.55, "along b": 1.57, "at 10° from a": 1.58}, "birefringence_at_long_wavelengths": 0.036, "birefringence_at_589_nm": 0.039, "abbe_number": 54, "onset_of_direct_absorption_at_1_per_μm_eV": 4.55, "onset_above_band_gap_eV": 0.1, "onset_of_direct_absorption_at_10_per_μm_eV": 6.06, "direct_absorption_at_589_nm_per_μm": 0, "efficiency_of_an_ideal_solar_cell_0.5_μm_thick_by_direct_absorption_percent": 0.0}, "structure": {"cell": {"a": 5.467, "b": 4.605, "c": 5.699, "beta": 110.53}, "sites": [["Cu", "2a", 0, 0, 0], ["Ni", "2d", 0.5, 0, 0.5], ["F", "4e", 0.1611, 0.2068, 0.3795], ["F", "4e", 0.3448, 0.696, 0.6621]], "relaxed_in": "r²SCAN+U (U = 2.4 eV on Ni)", "starting_structure": "a guess, made by putting other elements into another crystal's structure, and relaxing or resizing it with learned potentials"}, "ground_state": {"method": "r²SCAN+U", "program": "dft", "energy_above_hull_meV_per_atom": 6, "magnetic_order": "antiferromagnetic"}, "notes_on_the_results": {"notes": ["Every transition is moved up by 3.10 eV, which makes the least direct gap 4.49 eV, as in HSE06. The band gap in HSE06 is 4.45 eV, and without phonons nothing is absorbed between the two.", "The transition across r²SCAN+U's least direct gap, at the zone-boundary point k = (0.5, 0.5, −0.5), is forbidden or nearly so: its Kane energy 2|p|²/m is under 0.01 eV. No transition at that point up to 3.0 eV higher has a mean Kane energy of 1 eV.", "Some polarisation reaches 1 per μm at 4.51 eV, and at 4.63 eV all of them do, a spread of 0.12 eV. The first polarisation lies at 43° from c and the last along b, 90° apart.", "Up to 11 eV, the mean ε₂, smoothed, has peaks of 0.16 at 4.7 eV, 0.47 at 5.5 eV, 1.1 at 6.5 eV and 1.4 at 9.1 eV.", "The shift exceeds the gap that it corrects, so the strength of the absorption near the edge is uncertain. Where that absorption is strong, the index is uncertain too, even at long wavelengths. In a magnet one shift for all transitions is crude, and those within an ion's own shell, which colour many such crystals, are missing.", "The remaining notes are on the crystal's structure and ground state.", "The crystal has moments on Cu, which has no U, and in our tests on such compounds the gap in r²SCAN+U was typically a third of HSE06's."]}, "run_times": {"this_property": ["HSE06 single point with band energies (12 atoms, 75 k-points, bands at 7 k-points, spin-polarised): 44 s on 16 vCPUs (AMD EPYC).", "r²SCAN+U single point with independent-particle optics, 2 runs (12 atoms, 294 k-points, spin-polarised): 55 s (1 k-point for the optics, 26 empty bands) and 8.0 min (42 empty bands) on 16 vCPUs (AMD EPYC).", "Together these used 2.6 vCPU-hours."]}}